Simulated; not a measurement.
{"formula": "Au2Ga2Se3S", "space_group": "C2", "property": "electric field gradients and quadrupole couplings", "method": {"name": "r²SCAN", "program": "dft", "known_error": "These runs use's own PAW data, which differ from the ground state's."}, "notes": ["The gradients are for atoms at rest. Vzz is the tensor's principal value of largest size. A coupling is the size of eQVzz/h, for the isotope's tabulated quadrupole moment Q (Stone, IAEA, INDC(NDS)-0833, 2021). A site's number counts its element's sites in the structure's order.", "Spin–orbit coupling is left out, which can move the gradients at and beside Au. In our tests it moved some heavy elements' by next to nothing, and Bi's in Bi₂Se₃ by over half.", "The remaining notes are on the crystal's structure and ground state.", "The gap in r²SCAN is typically 20 to 30% too narrow, by our tests.", "With spin–orbit coupling a gap in r²SCAN is usually too narrow, so it needn't be nearer the real one than the gap without."], "caution": "Some of these results are doubtful; see the notes after them.", "structure": {"cell": {"a": 12.291, "b": 5.989, "c": 6.057, "beta": 120.6}, "sites": [["Au", "4c", 0.1301, 0, 0.7077], ["Ga", "4c", 0.1242, 0.4964, 0.3538], ["Se", "2a", 0, 0.7349, 0], ["Se", "4c", 0.2721, 0.6983, 0.7489], ["S", "2b", 0, 0.3125, 0.5]], "relaxed_in": "r²SCAN", "starting_structure": "a calculated one from the Open Quantum Materials Database"}, "values": {"sites": {"Au": {"Vzz_1e21_V_per_m2": -38.6, "asymmetry": 0.26, "Vzz_axis": "towards a neighbouring Se", "isotope": "197Au", "quadrupole_coupling_size_MHz": 511, "highest_NQR_line_MHz": 258}, "Ga": {"Vzz_1e21_V_per_m2": -4.72, "asymmetry": 0.9, "isotope": "69Ga", "quadrupole_coupling_size_MHz": 19.5, "highest_NQR_line_MHz": 11.0}, "Se1": {"Vzz_1e21_V_per_m2": -28.9, "asymmetry": 0.6}, "Se2": {"Vzz_1e21_V_per_m2": 9.74, "asymmetry": 0.63}, "S": {"Vzz_1e21_V_per_m2": -7.72, "asymmetry": 0.13, "isotope": "33S", "quadrupole_coupling_size_MHz": 12.9, "highest_NQR_line_MHz": 6.49}}}, "ground_state": {"method": "r²SCAN", "program": "dft", "energy_above_hull_meV_per_atom": 71, "magnetic_order": "none"}, "notes_on_the_results": {"notes": ["By Löwdin's projections in the DFT code, Au's d orbitals hold 9.73 electrons, and dxy + dx²−y² − (dxz + dyz)/2 − dz² is +0.17, with z along the axis of Vzz. These counts move charge from anions to cations, so they compare only between sites with like neighbours, and to about 0.03 electron. A positive imbalance makes Vzz more positive, but uneven p orbitals, which aren't counted, often outweigh it.", "The gradient at Au is less sure than the known error says. Those of linear gold(I) were 11 to 38% too small, and those of square-planar gold(III) up to 1.9 mm/s off, most of all where the measured one is near zero.", "Where the asymmetry is near 1, Vzz's sign and axis say little.", "The remaining notes are on the crystal's structure and ground state.", "The crystal's relaxation moved far from the starting structure."]}, "run_times": {"this_property": ["r²SCAN single point with electric field gradients (8 atoms, 200 k-points): 18 s on 4 vCPUs (Intel Xeon).", "r²SCAN single point (8 atoms, 200 k-points): 28 s on 4 vCPUs (AMD EPYC).", "Together these used 3.1 vCPU-minutes."]}}